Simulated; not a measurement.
{"formula": "WMo2", "space_group": "I4/mmm", "property": "plasma frequency and Fermi velocity", "method": {"name": "r²SCAN", "program": "The DFT code and BoltzTraP2 26.3.1", "known_error": "In our tests on 28 metals, its plasma frequencies missed the measured ones by 13% in the median and were mostly too high, most of all in the magnets Fe and FeSn, at 1.7 and 2.6 times the measured."}, "notes": ["BoltzTraP2 interpolated the bands from 387 irreducible k-points. The sums over the Fermi surface are at 300 K, without spin–orbit coupling. The plasma frequency is Drude's, unscreened. All electrons are taken to have one mean free path λ, which isn't calculated. Correlations that make electrons heavier are left out."], "structure": {"cell": {"a": 3.156, "c": 9.473}, "sites": [["W", "2a", 0, 0, 0], ["Mo", "4e", 0, 0, 0.3332]], "relaxed_in": "r²SCAN", "starting_structure": "a calculated one from the Alexandria database"}, "values": {"plasma_frequency_eV": 7.73, "rms_fermi_velocity_1e5_m_per_s": 8.61, "resistivity_times_mean_free_path_1e-16_ohm_m2": 7.46, "lowest_plasma_frequency_eV": 7.61, "highest_plasma_frequency_eV": 7.97, "resistivity_times_mean_free_path_along_best_axis_1e-16_ohm_m2": 6.79, "resistivity_times_mean_free_path_along_worst_axis_1e-16_ohm_m2": 7.85}, "ground_state": {"method": "r²SCAN", "program": "dft", "energy_above_hull_meV_per_atom": 2, "magnetic_order": "none"}, "notes_on_the_results": {"notes": ["The plasma frequency is 7.61 eV in the ab plane and 7.97 along c, with a root mean square of 7.73. On their own k-mesh, these sums have 0.49 states per eV and atom at the Fermi level.", "The resistivity times λ is 7.85 × 10⁻¹⁶ Ω m² in the ab plane and 6.79 along c, with a harmonic mean of 7.46."]}, "run_times": {"this_property": ["r²SCAN single point with band energies, 3 runs (3 atoms, 972 k-points): from 12 s (bands at 161 k-points) to 15 s (bands at 387 k-points) on 4 vCPUs (Intel Xeon), summing to 40 s.", "BoltzTraP2, band interpolation and Boltzmann transport, 2 runs (3 atoms, 6 bands): 6 s (161 irreducible k-points) and 6 s (387 irreducible k-points) on 4 vCPUs (AMD EPYC).", "Together these used 3.5 vCPU-minutes."]}}